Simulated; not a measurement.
{"formula": "La2PI2", "space_group": "P-3m1", "property": "optical response and colour of a metal", "method": {"name": "r²SCAN+rVV10", "program": "dft", "known_error": "In our tests on 21 metals, its reflectance near 633 nm missed the measured one by 4 percentage points in the median, but by 19 to 28 in copper, TiN and AuAl₂, and in an earlier test by 38 in VN."}, "notes": ["The spectrum is that of independent particles, without local fields or spin–orbit coupling. The free electrons' damping isn't calculated, but taken as 0.1 eV. The transitions between bands are smeared by 0.1 eV, and their lifetimes, which would smooth peaks and dips, are left out.", "A reflectance is a flat surface's at normal incidence, and the colour is that of its mirror reflection in daylight. They and ε are means over polarisations. The film is free-standing and has that mean ε, and the sunlight is AM1.5G. The sphere is far smaller than the wavelength, and a value for a range is a mean over photon energy. The dip is the lowest clear local minimum from 390 to 750 nm, and its place is only rough.", "Local fields would change ε most for light polarised perpendicular to its layers. r²SCAN+rVV10 misplaces the f levels of La, so the transitions from or to them are unreliable.", "The lowest plasmon is taken as the first energy at which ε₁ rises through zero with an ε₂ under 2, or under 5 if that zero is sharp. The strongest peak of energy loss can lie far higher."], "structure": {"cell": {"a": 4.321, "c": 10.914}, "sites": [["La", "2d", "1/3", "2/3", 0.1479], ["P", "1a", 0, 0, 0], ["I", "2d", "1/3", "2/3", 0.6569]], "relaxed_in": "r²SCAN+rVV10", "starting_structure": "a calculated one from the Materials Project"}, "values": {"unscreened_plasma_energy_of_free_electrons_eV": 2.68, "least_unscreened_plasma_energy_over_polarisations_eV": 0.46, "polarisation_of_plasmon_and_onset": "across c", "lowest_plasmon_eV": 1.31, "interband_onset_eV": 0.71, "width_of_clear_window_above_plasmon_eV": 0.31, "reflectance_percent": {"450 nm": 21, "550 nm": 17, "633 nm": 18, "650 nm": 19}, "permittivity_at_633_nm": {"ε1": 3.2, "ε2": 3.2}, "dip_in_reflectance": {"wavelength_nm": 580, "reflectance_percent": 14}, "interband_ε2": {"0.5 eV": 0.05, "0.75 eV": 0.87, "1 eV": 1.1, "1.25 eV": 0.69, "1.5 eV": 1.2, "2 eV": 2.5, "3 eV": 3.5, "5 eV": 5.7}, "colour_CIELAB": {"L*": 49, "a*": -3, "b*": -8, "C*": 8}, "sunlight_absorbed_by_an_opaque_piece_percent": 72, "daylight_through_a_10_nm_film_percent": 80, "width_of_hyperbolic_range_eV": 0.88, "absorption_of_a_small_sphere_in_water_um2_per_um3": {"400 to 700 nm": 8.1, "700 to 1350 nm": 13}, "mean_interband_ε2_from_800_to_2500_nm": 0.81}, "ground_state": {"method": "r²SCAN+rVV10", "program": "dft", "energy_above_hull_meV_per_atom": 0, "magnetic_order": "none"}, "notes_on_the_results": {"notes": ["The free electrons' plasma energy is 2.68 eV (3.3 across c and 0.5 along c). The plasmon is given for light polarised across c, where the crystal conducts best. With the transitions between bands, the lowest plasmon lies at 1.31 eV, where that polarisation's ε₁ rises through zero and ε₂, with the free electrons' part, is 1.2. By axis, the lowest plasmons are: 1.31 eV across c and none under 8 eV (a zero at 0.13 eV is too damped) along c.", "Up to 8 eV, the mean ε₂ of the transitions between bands has 5 peaks, of which the lowest in energy and the most prominent are 1.2 at 0.9 eV, 4.3 at 1.8 eV, 4.0 at 3.2 eV and 7.6 at 7.0 eV. For light polarised across c, the ε₂ of the transitions between bands first reaches 1 at 0.71 eV. It stays under 1 from the plasmon up to 1.62 eV, which is a clear window of 0.31 eV.", "At 633 nm, by axis, ε is 3.7 + 1.0i across c and 2.2 + 7.4i along c. Depending on the polarisation, it reflects 11% across c and 32% along c, a contrast of 22 points by the unrounded values.", "Between 0.5 and 5 eV, a small sphere of it in water absorbs with its most prominent peak at 1.08 eV, where its cross-section for each volume is 35 μm² per μm³ and ε is −3.1 + 2.1i for the polarisation that absorbs most. The sphere's plasmon needs ε₁ near −3.5 and a small ε₂.", "From 0.3 eV, the lowest energy that is looked at, to 1.18 eV the crystal is hyperbolic: ε₁ is negative for one polarisation and positive for another, and in both larger in size than ε₂. The loss matters least at 0.56 eV, where ε is −26 + 6.1i across c and 7.8 + 0.12i along c. Its upper end is set by the negative ε₁, and just beyond it ε is −1.5 + 1.6i across c."]}, "run_times": {"this_property": ["r²SCAN+rVV10 single point with independent-particle optics (5 atoms, 400 k-points, 72 empty bands): 18 min on 4 vCPUs (AMD EPYC)."]}}